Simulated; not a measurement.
{"formula": "UAsSe", "space_group": "P4/nmm", "property": "plasma frequency and Fermi velocity", "method": {"name": "r²SCAN", "program": "The DFT code and BoltzTraP2 26.3.1", "known_error": "In our tests on 28 metals, its plasma frequencies missed the measured ones by 13% in the median and were mostly too high, most of all in the magnets Fe and FeSn, at 1.7 and 2.6 times the measured."}, "notes": ["BoltzTraP2 interpolated the bands from 2312 irreducible k-points. The sums over the Fermi surface are at 300 K, without spin–orbit coupling. The plasma frequency is Drude's, unscreened. All electrons are taken to have one mean free path λ, which isn't calculated. Correlations that make electrons heavier are left out.", "In reality an actinide's 5f bands are much changed by spin–orbit coupling and by correlation, which are left out, so these figures are only a rough guide wherever those bands reach the Fermi level.", "These are the figures of the magnetic order that is given, and can change much with that order.", "The remaining notes are on the crystal's structure and ground state.", "A partly filled 5f shell has several states in r²SCAN, and a calculation can end in one that is up to 0.1 eV per atom above the lowest, with another gap and another ranking of the magnetic orders. In our tests, r²SCAN's volumes for metals with moments on uranium ran from 4% too small to 7% too large.", "DFT can miss strong correlation in the 5f bands of uranium, so the real states at the Fermi level may be quite different.", "r²SCAN can give a metal moments that are too large, or that the real one lacks, and can choose the wrong order."], "caution": "The crystal's structure or ground state is in some doubt; see the notes after the results.", "values": {"plasma_frequency_eV": 3.9, "rms_fermi_velocity_1e5_m_per_s": 5.08, "resistivity_times_mean_free_path_1e-16_ohm_m2": 29.1, "lowest_plasma_frequency_eV": 0.41, "highest_plasma_frequency_eV": 4.77, "resistivity_times_mean_free_path_along_best_axis_1e-16_ohm_m2": 19.9, "resistivity_times_mean_free_path_along_worst_axis_1e-16_ohm_m2": 405, "spin_polarisation_of_current_percent": -83}, "structure": {"origin_choice": 2, "cell": {"a": 4.001, "c": 8.677}, "sites": [["U", "2c", 0.25, 0.25, 0.269], ["As", "2a", 0.75, 0.25, 0], ["Se", "2c", 0.25, 0.25, 0.6289]], "relaxed_in": "r²SCAN", "starting_structure": "a measured one from the Crystallography Open Database"}, "ground_state": {"method": "r²SCAN", "program": "dft", "energy_above_hull_meV_per_atom": 0, "magnetic_order": "ferromagnetic", "kind_of_order_is_decided_in_this_method": false}, "notes_on_the_results": {"notes": ["The plasma frequency is 4.77 eV in the ab plane and 0.41 along c, with a root mean square of 3.90.", "The resistivity times λ is 19.9 × 10⁻¹⁶ Ω m² in the ab plane and 405 along c, with a harmonic mean of 29.1.", "The mean plasma frequency is 1.13 eV for the majority spin and 3.74 eV for the minority spin, which add in squares. In these sums the two spins have 0.46 and 0.07 states per eV and atom, with root-mean-square velocities of 1.57 and 13.8 × 10⁵ m/s. With one relaxation time, the current's spin polarisation is 83%, in favour of the minority spin.", "The remaining notes are on the crystal's structure and ground state.", "The ground state's moments on uranium are the spins alone, without the orbital moments that spin–orbit coupling brings. The real moments on uranium, and their order, may be quite different, and in many such metals they vanish.", "The magnetic order is undecided, since the lowest states are too close to rank with confidence."]}, "run_times": {"this_property": ["r²SCAN single point with band energies (6 atoms, 576 k-points, bands at 65 k-points, spin-polarised): 52 s on 4 vCPUs (AMD EPYC).", "r²SCAN single point with band energies, 10 runs (6 atoms, 576 k-points, spin-polarised): from 33 s (bands at 147 k-points) to 61 s (bands at 771 k-points) on 16 vCPUs (AMD EPYC), summing to 8.0 min.", "BoltzTraP2, band interpolation and Boltzmann transport, 5 runs (6 atoms, 10 bands): from 19 s (65 irreducible k-points) to 48 s (2,312 irreducible k-points) on 4 vCPUs (AMD EPYC), summing to 2.3 min.", "Together these used 2.3 vCPU-hours."]}}